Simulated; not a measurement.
{"formula": "Ba4La3F17", "space_group": "P1", "property": "point defect", "of": {"defect": "F vacancy", "site": ["F", "1a", 0.518, -0.0018, 0.8255]}, "method": {"name": "DD-RSH-CAM supercell at one k-point, with the atoms held where r²SCAN left them after a search in PBEsol, and corrected for its size", "program": "VASP 6.6.1, with our DFT code for the band gap and the permittivities, and pydefect 0.10.1 for the correction", "known_error": "Seven anion vacancies' levels were 0.2 eV from measured ones on average."}, "notes": ["VASP then ran DD-RSH-CAM on four of the defect's structures and on the perfect cell, with the atoms held. Those are the states that were stable in r²SCAN or might become so, and the hybrid hasn't tested any other charge. The valence-band top is the perfect cell's highest level, moved by r²SCAN's step from its k-point to the true top, and the gap of 11.5 eV is DD-RSH-CAM's by our DFT code. DD-RSH-CAM's share of exact exchange falls from 100% at short range to 40% at long range, which is the inverse of the crystal's electronic permittivity, and is half way between at 0.3 Å.", "In our tests on seven alkali halides, DD-RSH-CAM's gap was within 0.45 eV of the measured one in five, and 0.8 and 1.3 eV too wide in the two fluorides. So this gap may be too wide, and levels may lie nearer one edge or both than is given.", "The remaining notes are on the crystal's structure and ground state.", "The gap of a halide in r²SCAN is typically 25 to 35% too narrow, by our tests."], "caution": "Some of these results are doubtful; see the notes after them.", "values": {"host_band_gap_eV": 11.53, "stable_charges": null, "transition_levels": [{"charges": "+1/0", "above_valence_band_eV": null, "below_conduction_band_eV": null}, {"charges": "0/-1", "above_valence_band_eV": null, "below_conduction_band_eV": null}]}, "structure": {"cell": {"a": 9.575, "b": 9.58, "c": 9.618, "alpha": 73.19, "beta": 72.69, "gamma": 72.92}, "sites": [["Ba", "1a", 0, 0, 0], ["Ba", "1a", 0.0385, 0.6337, 0.7905], ["Ba", "1a", 0.4296, 0.8388, 0.6953], ["Ba", "1a", 0.4717, 0.473, 0.4725], ["Ba", "1a", 0.6248, 0.7884, 0.0478], ["Ba", "1a", 0.6755, 0.4254, 0.8497], ["Ba", "1a", 0.7802, 0.0441, 0.6344], ["Ba", "1a", 0.8422, 0.6804, 0.425], ["La", "1a", 0.1157, 0.2763, 0.5822], ["La", "1a", 0.1969, 0.8938, 0.3498], ["La", "1a", 0.2624, 0.5638, 0.1227], ["La", "1a", 0.3387, 0.2129, 0.9074], ["La", "1a", 0.5791, 0.1249, 0.2713], ["La", "1a", 0.9097, 0.3534, 0.1942], ["F", "1a", 0.0092, 0.5758, 0.116], ["F", "1a", 0.0648, 0.2899, 0.9604], ["F", "1a", 0.0849, 0.7787, 0.2252], ["F", "1a", 0.1178, 0.0472, 0.5296], ["F", "1a", 0.1815, 0.4914, 0.3946], ["F", "1a", 0.1888, 0.762, 0.9057], ["F", "1a", 0.2053, 0.3045, 0.1642], ["F", "1a", 0.2261, 0.0891, 0.7778], ["F", "1a", 0.2441, 0.3903, 0.6911], ["F", "1a", 0.2735, 0.992, 0.0828], ["F", "1a", 0.2805, 0.7198, 0.5664], ["F", "1a", 0.3502, 0.4618, 0.9009], ["F", "1a", 0.3792, 0.6889, 0.2481], ["F", "1a", 0.3842, 0.199, 0.4781], ["F", "1a", 0.4348, 0.9413, 0.3254], ["F", "1a", 0.4749, 0.6575, 0.9536], ["F", "1a", 0.4844, 0.3915, 0.19], ["F", "1a", 0.518, -0.0018, 0.8255], ["F", "1a", 0.541, 0.149, 0.03], ["F", "1a", 0.5613, 0.2816, 0.7122], ["F", "1a", 0.5984, 0.5975, 0.5995], ["F", "1a", 0.6526, 0.9442, 0.4826], ["F", "1a", 0.6977, 0.2483, 0.3842], ["F", "1a", 0.7101, 0.566, 0.2821], ["F", "1a", 0.7242, 0.748, 0.7438], ["F", "1a", 0.7579, 0.9072, 0.1907], ["F", "1a", 0.7814, 0.2275, 0.0888], ["F", "1a", 0.8076, 0.5287, 0.9924], ["F", "1a", 0.8703, 0.8792, 0.8751], ["F", "1a", 0.8996, 0.1917, 0.7596], ["F", "1a", 0.9351, 0.4864, 0.6631], ["F", "1a", 0.9318, 0.3595, 0.4335], ["F", "1a", 0.9867, 0.0822, 0.2741], ["F", "1a", 0.9857, 0.8138, 0.5294]], "relaxed_in": "r²SCAN", "starting_structure": "a guess, made by putting other elements into another crystal's structure, and relaxing or resizing it with learned potentials"}, "ground_state": {"method": "r²SCAN", "program": "our DFT code", "energy_above_hull_meV_per_atom": 0, "magnetic_order": "none"}, "notes_on_the_results": {"notes": ["Charges from +1 to −1 were calculated, in a supercell of 48 atoms whose images lie 9.6 Å apart. There, at one mean-value k-point, away from Γ, VASP relaxed nine defect structures with PBEsol, and then, with r²SCAN, the best at each charge that the defect held. A relaxation stops, often at its first step in the second functional, once it is predicted to gain under 4 meV more in the first or 8 meV in the second, and that gain is counted. One that runs out of steps may have up to 50 meV left. The size correction (after Kumagai and Oba) uses a static permittivity of 13.8 to 17.8 by axis. Of three sites it is on the one that is lowest at a charge of +1, by 0.01 and 0.57 eV in PBEsol. Its other charges were started only there, and on another site its levels may differ. Of the 34 sites that F has, only three were calculated.", "The study in r²SCAN has these doubts. At a charge of 0 the electron settles on La, whose empty 4f levels r²SCAN puts too low, so that charge's energy and levels aren't settled. The hybrid ran only on its structures, so a level beside a charge of 0 isn't settled here either.", "As the Fermi level rises through the gap, the defect's charge seems to go from +1 to 0, then −1. (+1/0) isn't settled, and came out 9.72 eV above the valence-band top and 1.81 eV below the conduction-band bottom. (0/−1) isn't settled, and came out 10.45 eV above the valence-band top and 1.09 eV below the conduction-band bottom.", "Counting from the valence-band top, the study from r²SCAN's energies, in HSE06's gap of 8.3 eV, has (+1/0) at 6.25 eV. That puts (+1/0) 2.02 eV below HSE06's conduction-band bottom. That study's energy at a charge of 0 isn't plain r²SCAN's, whose self-interaction tends to spread a carrier. The trapped electron's energy is taken from its orbital, as calculated in the same structure without that carrier. Not all of that study's levels are settled.", "At a charge of +1, one F atom nearby moves 2.6 Å, into the empty site (so that the vacancy is then on that atom's site), and then has 1 La at 2.52 Å, 3 Ba at 2.69 to 2.80 Å and 4 F at 2.75 to 2.96 Å. At a charge of 0, with one unpaired electron and 74% of the atoms' spin on six Ba, one F atom nearby moves 2.8 Å, into the empty site (so that the vacancy is then on that atom's site), and then has 1 La at 2.42 Å, 3 Ba at 2.69 to 2.74 Å and 4 F at 2.71 to 2.88 Å. At a charge of −1, its nearest La (at first 2.42 Å away) moves about 0.1 Å inwards, its 3 nearest Ba (at first 2.67 to 2.70 Å away) move about 0.05 Å inwards, and its 5 nearest F (at first 2.72 to 2.86 Å away) move about 0.05 Å outwards.", "With self-interaction taken out, the study in r²SCAN traps an electron 2.02 eV from the conduction-band bottom, at a charge of 0. Methods can differ by half an eV or more on such a carrier, even on one structure.", "Much of the conduction-band bottom lies on La, whose 4f levels r²SCAN misplaces, so the defect's levels are less sure than usual.", "At a charge of +1 and 0 the vacancy has moved from the site that is named to a neighbouring one, which may be of another kind. Only the nearest neighbours are listed, so longer bonds may be left out.", "No starting structure put a second electron into the first one's distortion, so a state with two may lie lower than any here, which would deepen its level or add one."]}, "run_times": {"this_property": ["Our DFT code, r²SCAN DFPT permittivity and Born charges with their ground state (48 atoms, 12 k-points, further k-points of its own for the field's response): 83 s on 16 vCPUs (Intel Xeon).", "Our DFT code, RPA@r²SCAN dielectric matrix at one q-point with its ground state (48 atoms, 1 k-point, 3,275 empty bands, 100 eV screening cutoff): 1.8 min on 16 vCPUs (AMD EPYC).", "Our DFT code, DD-RSH-CAM single point (48 atoms, 8 k-points): 9.0 min on 32 vCPUs (Intel Xeon).", "Our DFT code, DD-RSH-CAM's screened stand-in single point with band energies (48 atoms, 8 k-points, bands at 1 k-point): 4.5 min on 32 vCPUs (AMD EPYC).", "Our DFT code, r²SCAN single point (48 atoms, 12 k-points): 8 s on 16 vCPUs (AMD EPYC).", "Our DFT code, HSE06 single point with band energies (48 atoms, 8 k-points, bands at 1 k-point): 7.0 min on 32 vCPUs (Intel Xeon).", "Our DFT code, r²SCAN single point with band energies (48 atoms, 3×3×3 k-mesh, bands at 4 k-points): 21 s on 16 vCPUs (Intel Xeon).", "Our DFT code, r²SCAN DFPT Γ-point phonons, permittivity and Born charges with their ground state (48 atoms, 12 k-points, further k-points of its own for the field's response): 6.0 min on 16 vCPUs (Intel Xeon).", "pydefect, finite-size charge corrections, 13 runs: 2 to 4 s each on 4 vCPUs, summing to 35 s.", "Its runs, timed or not, include those on the perfect crystal, and the semilocal search for the defect's structures."]}}